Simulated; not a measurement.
{"subject": "A step of wet etching: the Si–O bond of SiF₃–OSiH₃, attacked in water by water, helped by ethylenediamine, with 3 further water molecules", "context": "The cluster is a free molecule that stands for one site of SiO₂, with no lattice to hold it. The etchant is met in amine etchants and strippers. Clusters and etchants are crossed systematically, so this needn't be a workable etch, and one step's rate isn't a film's etch rate.", "cluster_smiles": "F[Si:1](F)(F)[O:2][SiH3]", "etchant_smiles": "[OH2:3].NCCN", "numbered_atoms": "1 is the centre, 2 leaves it, and 3 or an atom like it attacks. Protons on N, O, S and halogens are free to move, so the names are of the starting forms.", "total_charge": 0, "method": {"search": "A learned potential (OrbMol-v2), with a correction for the solvent that we fitted to DFT, searched at random for the complexes, intermediates and saddles, with protons passing directly or by way of the other molecules. It kept only paths on which the named etchant breaks the named bond, though a water may bind the centre too, and which leave the cluster's other bonds whole. So an attack by another of the molecules, on another bond or on a capping group may be faster. Most of that search ran on a quicker network that we taught to copy the potential, which then refined the lowest. All structures are closed shells, so no path by way of radicals, or of the solid's own electrons and holes, was searched.", "structures_and_vibrations": "B3LYP-D4 in PySCF, in a C-PCM continuum of water with SMD's radii (but at least 2 Å for metals), then converged the lowest candidates, followed each saddle downhill to both its ends by relaxations in short steps, and gave the vibrations, by differences of its forces. Its basis is def2-SVP on H to F, and def2-TZVP on heavier atoms without the main groups' f functions, with diffuse functions on N, chalcogens and halogens. Every structure, vibration and energy here is from DFT or beyond. ", "energies": "Final energies are single points by PySCF, in the def2-TZVPD basis with density fitting, in SMD's continuum of water at 25 °C, with SMD18's radii for Br and I and at least 2 Å for each metal. Elements past Kr have def2's scalar-relativistic core potentials, and there is no other relativity, no spin–orbit coupling and no counterpoise correction. The second continuum is C-PCM, with 1.2 times the van der Waals radii (1.32 Å for H, and at least 2.4 Å for metals) and no surface tensions. The values in a vacuum are on the same structures. There most ions with two or more negative charges don't bind their last electrons, which only the basis holds in. CCSD(T) is a composite estimate of its basis limit in a vacuum, with ωB97M-V's solvation energy added: Hartree–Fock in quadruple zeta, MP2's correlation extrapolated from triple and quadruple zeta (both by PySCF), and Psi4's DLPNO-CCSD(T) less its local MP2 in triple zeta, with its normal cut-offs, but for a tight one on pairs and looser ones on triples. The bases are jun-cc-pV(n+d)Z for H, B to F and Al to Cl, cc-pwCVnZ for the d block, and aug-cc-pwCVnZ less its highest diffuse shell for the heavier p block, with core potentials from Cu on. The d block's outer cores and the heavier p block's d shells are correlated, and other cores are frozen. On 14 small reactions of ours, the local approximation was 0.014 eV (0.6% of their mean size) from canonical CCSD(T) on average, and at most 0.04 eV (3%), and bound every complex a little too weakly.", "charges_and_bond_orders": "Charges, Wiberg's bond orders (both in intrinsic atomic orbitals) and frontier levels are ωB97M-V's in SMD. Atoms are numbered by their lines in that point's own structure, and angles are in degrees.", "free_energies": "A free energy adds to each method's energy the zero-point and thermal terms of a rigid rotor and harmonic oscillator, with Grimme's free-rotor entropy for soft modes, at 1 mol/L. Each state is the lowest arrangement that was found for it, with no symmetry number or entropy of conformers, so values are for one bond. Changes of conformer and of hydrogen bonds, the moves of protons away from an intermediate's centre or within the reactants' and products' complexes, and a metal's uptake of water are all taken to be fast.", "barriers_and_rates": "The barrier is the largest rise in free energy along the path, from the separate reactants, their complex, or any intermediate that is reached before that rise's top. B3LYP-D4, with estimated thermal terms, judges which minima off the path are so reached. But where such a minimum seemed deep enough to raise the barrier, and its way in lay within about 30 kJ/mol of that top, ωB97M-V at 25 °C settles it for all methods. Every method's barrier is along the path that is lowest by ωB97M-V, which needn't be its own lowest. Rates are Eyring's, with no tunnelling or recrossing. The continuum is that of pure water at 25 °C at every temperature, which is a rough stand-in for a hot or concentrated bath, and its own entropy is counted in the energy. Bringing molecules together costs a gas's entropy here, so a barrier from the separate reactants probably grows too fast with temperature, by roughly 15 kJ/mol in 100 K, and these rates give no reliable activation energy."}, "known_errors": "These calculations missed their check against measurements, in every method. On 31 measured rates of molecules in water, ωB97M-V's barriers are 13 kJ/mol (17%) off on average, which is over a hundredfold in rate. It orders 49 of 53 clearly different pairs of molecules' rates rightly, but its differences are about as far off as the measured ones are large. Against 19 etch rates of Si, Ge and their compounds, each taken as one site's barrier, it's 27 kJ/mol (30%) off, and orders only 16 of 21 clear pairs rightly, so it doesn't predict selectivities. Its 22 activation energies are 30 kJ/mol (51%) too low on average. No molecule tested an oxidation, fluoride's attack on Si, or any bond of Si or Ge but Si–O, and nothing tested HfO₂, ZrO₂, a low-k film or any III–V compound but AlN. For Si–O bonds, ωB97M-V's barriers are 13 kJ/mol (19%) too high on average for four methylsiloxanes with H₃O⁺ and OH⁻, but 30 (30%) too low against six etch rates of silica. Water's own path also runs in such a bath, so a barrier above water's doesn't mean that this etchant slows the step. In our own tests, three new searches in place of the one, with an earlier and less thorough way of following them up, moved 102 barriers by 4 kJ/mol (6%) on average, 13 of them by over 10, and by at most 26. Converging and vibrating the structures again in a triple-zeta basis on every atom moved 21 smaller cases' barriers by 1.2 kJ/mol (1.4%) on average, and by at most 4. The forces leave out the grid's response. Adding it, on a finer grid, moved 34 structures' free energies by 0.3 kJ/mol on average (0.4% of a typical barrier), and by at most 3.", "separate_reactants": {"about": "The zero of every level is the cluster alone at 1 mol/L, and the etchant together with its waters at 1 mol/L, each in the continuum.", "cluster": {"centre": "Si2", "centre's_charge": 2.16, "centre's_neighbours": [{"atoms": "Si2–O5", "group": "O(Si), which leaves", "length_ang": 1.569, "bond_order": 0.81, "charge": -1.02, "hydrogen_bonds_accepted": 0}, {"atoms": "Si2–F1", "group": "F", "length_ang": 1.585, "bond_order": 0.66, "charge": -0.57, "hydrogen_bonds_accepted": 0, "angle_from_the_leaving_atom": 112}, {"atoms": "Si2–F3", "group": "F", "length_ang": 1.586, "bond_order": 0.66, "charge": -0.57, "hydrogen_bonds_accepted": 0, "angle_from_the_leaving_atom": 112}, {"atoms": "Si2–F4", "group": "F", "length_ang": 1.586, "bond_order": 0.66, "charge": -0.57, "hydrogen_bonds_accepted": 0, "angle_from_the_leaving_atom": 112}], "highest_filled_eV": -11.712, "lowest_empty_eV": 0.612}, "etchant_with_its_waters": {"molecules": "C₂H₈N₂ + 4 H₂O", "highest_filled_eV": -9.673}}, "mechanism": "associative: the centre takes a new group, and the bond breaks afterwards", "lowest_path_found": [{"point": "the reactants' complex", "molecules": "Si₂H₃OF₃ + C₂H₈N₂ + 4 H₂O", "free_energy_at_25_C_kJ_per_mol": {"ωB97M-V": 29.9, "PBE0-D3(BJ)": 31.7, "r²SCAN-D4": 28.3, "LC-ωPBE-D3(BJ)": 30.9, "ωB97M-V in C-PCM": 32.3}, "energy_without_thermal_terms_by_ωB97M-V_kJ_per_mol": -22.1, "centre": "Si2", "centre's_charge": 2.13, "centre's_neighbours": [{"atoms": "Si2–O5", "group": "O(Si), which leaves", "length_ang": 1.572, "bond_order": 0.81, "charge": -1.01, "hydrogen_bonds_accepted": 0}, {"atoms": "Si2–F1", "group": "F", "length_ang": 1.588, "bond_order": 0.66, "charge": -0.57, "hydrogen_bonds_accepted": 0, "angle_from_the_leaving_atom": 112}, {"atoms": "Si2–F3", "group": "F", "length_ang": 1.585, "bond_order": 0.66, "charge": -0.56, "hydrogen_bonds_accepted": 0, "angle_from_the_leaving_atom": 113}, {"atoms": "Si2–F4", "group": "F", "length_ang": 1.583, "bond_order": 0.66, "charge": -0.56, "hydrogen_bonds_accepted": 0, "angle_from_the_leaving_atom": 112}]}, {"point": "held point 1", "what": "No lower saddle was found for this part, in which Si2–O13 forms and H30 moves from O13 to N11. In its place this is the structure relaxed with Si2–O13 held apart, from which DFT falls to the bonded side when it's let go.", "force_left_on_that_bond_eV_per_ang": 0.09, "free_energy_at_25_C_kJ_per_mol": {"ωB97M-V": 28.0, "PBE0-D3(BJ)": 29.5, "r²SCAN-D4": 26.0, "LC-ωPBE-D3(BJ)": 30.2, "ωB97M-V in C-PCM": 29.1}, "energy_without_thermal_terms_by_ωB97M-V_kJ_per_mol": -24.4, "note": "By ωB97M-V, with the thermal terms, it lies under a neighbouring minimum, and so is no barrier from that side.", "centre": "Si2", "centre's_charge": 2.14, "centre's_neighbours": [{"atoms": "Si2–O5", "group": "O(Si), which leaves", "length_ang": 1.574, "bond_order": 0.81, "charge": -1.01, "hydrogen_bonds_accepted": 0}, {"atoms": "Si2–F1", "group": "F", "length_ang": 1.585, "bond_order": 0.66, "charge": -0.56, "hydrogen_bonds_accepted": 0, "angle_from_the_leaving_atom": 113}, {"atoms": "Si2–F3", "group": "F", "length_ang": 1.586, "bond_order": 0.65, "charge": -0.56, "hydrogen_bonds_accepted": 0, "angle_from_the_leaving_atom": 113}, {"atoms": "Si2–F4", "group": "F", "length_ang": 1.586, "bond_order": 0.66, "charge": -0.57, "hydrogen_bonds_accepted": 0, "angle_from_the_leaving_atom": 110}, {"atoms": "Si2–O13", "group": "OH₂", "length_ang": 3.367, "bond_order": 0, "charge": -0.79, "hydrogen_bonds_accepted": 1, "angle_from_the_leaving_atom": 70}]}, {"point": "intermediate 1", "what": "an adduct", "molecules": "Si₂H₄O₂F₃⁻ + C₂H₉N₂⁺ + 3 H₂O", "free_energy_at_25_C_kJ_per_mol": {"ωB97M-V": -54.6, "PBE0-D3(BJ)": -50.9, "r²SCAN-D4": -57.9, "LC-ωPBE-D3(BJ)": -55.4, "ωB97M-V in C-PCM": -51.7}, "energy_without_thermal_terms_by_ωB97M-V_kJ_per_mol": -127.1, "centre": "Si2", "centre's_charge": 1.97, "centre's_neighbours": [{"atoms": "Si2–O5", "group": "O(Si), which leaves", "length_ang": 1.655, "bond_order": 0.69, "charge": -1.03, "hydrogen_bonds_accepted": 0}, {"atoms": "Si2–F1", "group": "F", "length_ang": 1.73, "bond_order": 0.47, "charge": -0.62, "hydrogen_bonds_accepted": 1, "angle_from_the_leaving_atom": 90}, {"atoms": "Si2–F3", "group": "F", "length_ang": 1.737, "bond_order": 0.47, "charge": -0.61, "hydrogen_bonds_accepted": 1, "angle_from_the_leaving_atom": 91}, {"atoms": "Si2–F4", "group": "F", "length_ang": 1.643, "bond_order": 0.59, "charge": -0.6, "hydrogen_bonds_accepted": 0, "angle_from_the_leaving_atom": 118}, {"atoms": "Si2–O13", "group": "OH", "length_ang": 1.649, "bond_order": 0.74, "charge": -0.92, "hydrogen_bonds_accepted": 1, "angle_from_the_leaving_atom": 123}]}, {"point": "saddle 1", "what": "Between the two ends of its descents, Si2–O7 forms and H20 moves from O7 to N8.", "unstable_mode_per_cm": "89i", "that_mode_mostly_changes": ["Si2–O7"], "free_energy_at_25_C_kJ_per_mol": {"ωB97M-V": -16.1, "PBE0-D3(BJ)": -5.5, "r²SCAN-D4": -14.3, "LC-ωPBE-D3(BJ)": -16.2, "ωB97M-V in C-PCM": -8.1}, "energy_without_thermal_terms_by_ωB97M-V_kJ_per_mol": -81.6, "centre": "Si2", "centre's_charge": 1.98, "centre's_neighbours": [{"atoms": "Si2–O5", "group": "O(Si), which leaves", "length_ang": 1.723, "bond_order": 0.58, "charge": -1.02, "hydrogen_bonds_accepted": 1}, {"atoms": "Si2–F1", "group": "F", "length_ang": 1.678, "bond_order": 0.54, "charge": -0.59, "hydrogen_bonds_accepted": 1, "angle_from_the_leaving_atom": 89}, {"atoms": "Si2–F3", "group": "F", "length_ang": 1.644, "bond_order": 0.57, "charge": -0.61, "hydrogen_bonds_accepted": 0, "angle_from_the_leaving_atom": 96}, {"atoms": "Si2–F4", "group": "F", "length_ang": 1.695, "bond_order": 0.53, "charge": -0.64, "hydrogen_bonds_accepted": 0, "angle_from_the_leaving_atom": 169}, {"atoms": "Si2–O7", "group": "OH₂", "length_ang": 2.926, "bond_order": 0.07, "charge": -0.82, "hydrogen_bonds_accepted": 0, "angle_from_the_leaving_atom": 89}, {"atoms": "Si2–O13", "group": "OH", "length_ang": 1.689, "bond_order": 0.67, "charge": -0.88, "hydrogen_bonds_accepted": 1, "angle_from_the_leaving_atom": 89}]}, {"point": "intermediate 2", "what": "an adduct", "molecules": "Si₂H₅O₃F₃²⁻ + C₂H₁₀N₂²⁺ + 2 H₂O", "free_energy_at_25_C_kJ_per_mol": {"ωB97M-V": -44.6, "PBE0-D3(BJ)": -37.6, "r²SCAN-D4": -48.4, "LC-ωPBE-D3(BJ)": -51.5, "ωB97M-V in C-PCM": -35.6}, "energy_without_thermal_terms_by_ωB97M-V_kJ_per_mol": -130.4, "centre": "Si2", "centre's_charge": 1.91, "centre's_neighbours": [{"atoms": "Si2–O5", "group": "O(Si), which leaves", "length_ang": 1.782, "bond_order": 0.5, "charge": -1.01, "hydrogen_bonds_accepted": 1}, {"atoms": "Si2–F1", "group": "F", "length_ang": 1.731, "bond_order": 0.48, "charge": -0.64, "hydrogen_bonds_accepted": 0, "angle_from_the_leaving_atom": 90}, {"atoms": "Si2–F3", "group": "F", "length_ang": 1.728, "bond_order": 0.49, "charge": -0.66, "hydrogen_bonds_accepted": 0, "angle_from_the_leaving_atom": 178}, {"atoms": "Si2–F4", "group": "F", "length_ang": 1.723, "bond_order": 0.49, "charge": -0.66, "hydrogen_bonds_accepted": 0, "angle_from_the_leaving_atom": 89}, {"atoms": "Si2–O7", "group": "OH", "length_ang": 1.783, "bond_order": 0.52, "charge": -0.85, "hydrogen_bonds_accepted": 2, "angle_from_the_leaving_atom": 89}, {"atoms": "Si2–O13", "group": "OH", "length_ang": 1.78, "bond_order": 0.54, "charge": -0.91, "hydrogen_bonds_accepted": 1, "angle_from_the_leaving_atom": 92}]}, {"point": "saddle 2", "what": "Between the two ends of its descents, Si2–O5 breaks and H30 moves from N11 to O5.", "unstable_mode_per_cm": "76i", "that_mode_mostly_changes": ["Si2–O5"], "free_energy_at_25_C_kJ_per_mol": {"ωB97M-V": -15.6, "PBE0-D3(BJ)": -5.1, "r²SCAN-D4": -16.2, "LC-ωPBE-D3(BJ)": -14.9, "ωB97M-V in C-PCM": -7.8}, "energy_without_thermal_terms_by_ωB97M-V_kJ_per_mol": -91.8, "centre": "Si2", "centre's_charge": 1.96, "centre's_neighbours": [{"atoms": "Si2–O5", "group": "OH(Si), which leaves", "length_ang": 2.456, "bond_order": 0.14, "charge": -0.9, "hydrogen_bonds_accepted": 0}, {"atoms": "Si2–F1", "group": "F", "length_ang": 1.72, "bond_order": 0.48, "charge": -0.62, "hydrogen_bonds_accepted": 1, "angle_from_the_leaving_atom": 85}, {"atoms": "Si2–F3", "group": "F", "length_ang": 1.659, "bond_order": 0.55, "charge": -0.63, "hydrogen_bonds_accepted": 0, "angle_from_the_leaving_atom": 179}, {"atoms": "Si2–F4", "group": "F", "length_ang": 1.687, "bond_order": 0.52, "charge": -0.64, "hydrogen_bonds_accepted": 0, "angle_from_the_leaving_atom": 85}, {"atoms": "Si2–O7", "group": "OH", "length_ang": 1.71, "bond_order": 0.63, "charge": -0.88, "hydrogen_bonds_accepted": 1, "angle_from_the_leaving_atom": 80}, {"atoms": "Si2–O13", "group": "OH", "length_ang": 1.698, "bond_order": 0.66, "charge": -0.91, "hydrogen_bonds_accepted": 0, "angle_from_the_leaving_atom": 79}], "other_changing_bonds": [{"atoms": "O5–H30", "length_ang": 1.026, "bond_order": 0.66}]}, {"point": "the products' complex", "molecules": "SiH₂O₂F₃⁻ + C₂H₁₀N₂²⁺ + SiH₃O⁻ + 2 H₂O", "free_energy_at_25_C_kJ_per_mol": {"ωB97M-V": -48.6, "PBE0-D3(BJ)": -49.9, "r²SCAN-D4": -58.9, "LC-ωPBE-D3(BJ)": -53.5, "ωB97M-V in C-PCM": -38.2}, "energy_without_thermal_terms_by_ωB97M-V_kJ_per_mol": -123.7, "centre": "Si2", "centre's_charge": 1.98, "centre's_neighbours": [{"atoms": "Si2–O5", "group": "O(Si), which leaves", "length_ang": 3.824, "bond_order": 0, "charge": -1.04, "hydrogen_bonds_accepted": 3}, {"atoms": "Si2–F1", "group": "F", "length_ang": 1.666, "bond_order": 0.55, "charge": -0.59, "hydrogen_bonds_accepted": 1}, {"atoms": "Si2–F3", "group": "F", "length_ang": 1.729, "bond_order": 0.48, "charge": -0.65, "hydrogen_bonds_accepted": 0}, {"atoms": "Si2–F4", "group": "F", "length_ang": 1.696, "bond_order": 0.5, "charge": -0.66, "hydrogen_bonds_accepted": 0}, {"atoms": "Si2–O7", "group": "OH", "length_ang": 1.656, "bond_order": 0.72, "charge": -0.92, "hydrogen_bonds_accepted": 1}, {"atoms": "Si2–O13", "group": "OH", "length_ang": 1.67, "bond_order": 0.72, "charge": -0.92, "hydrogen_bonds_accepted": 0}]}], "barrier": {"at_25_C_kJ_per_mol": {"ωB97M-V": 39.0, "PBE0-D3(BJ)": 45.8, "r²SCAN-D4": 43.6, "LC-ωPBE-D3(BJ)": 40.4, "ωB97M-V in C-PCM": 43.9}, "range_over_the_methods_kJ_per_mol": 6.8, "that_range_as_percent_of_ωB97M-V's_barrier": 17, "by_ωB97M-V_it_runs": "from intermediate 1 to saddle 2", "its_parts_by_ωB97M-V_kJ_per_mol": {"energy_in_a_vacuum": 66.9, "the_continuum": -31.6, "zero_point_energy": -1.5, "thermal_enthalpy": -2.9, "minus_T_times_entropy": 8.2}, "the_same_rise_by_the_structures'_B3LYP-D4_kJ_per_mol": 52.5}, "rates": [{"celsius": 25, "barrier_by_ωB97M-V_kJ_per_mol": 39.0, "log10_of_the_rate_per_second_with_1_mol_per_L_of_etchant": {"ωB97M-V": 6.0, "PBE0-D3(BJ)": 4.8, "r²SCAN-D4": 5.2, "LC-ωPBE-D3(BJ)": 5.7, "ωB97M-V in C-PCM": 5.1}}, {"celsius": 80, "barrier_by_ωB97M-V_kJ_per_mol": 40.1, "log10_of_the_rate_per_second_with_1_mol_per_L_of_etchant": {"ωB97M-V": 6.9, "PBE0-D3(BJ)": 5.9, "r²SCAN-D4": 6.5, "LC-ωPBE-D3(BJ)": 6.7, "ωB97M-V in C-PCM": 6.2}}], "another_path": {"mechanism": "associative: the centre takes a new group, and the bond breaks afterwards", "points": ["the reactants' complex", {"point": "held point 2", "what": "No lower saddle was found for this part, in which Si2–O12 forms. In its place this is the structure relaxed with Si2–O12 held apart, from which DFT falls to the bonded side when it's let go.", "force_left_on_that_bond_eV_per_ang": 0.06, "free_energy_at_25_C_kJ_per_mol": {"ωB97M-V": 29.1, "PBE0-D3(BJ)": 31.8, "r²SCAN-D4": 27.9, "LC-ωPBE-D3(BJ)": 31.4, "ωB97M-V in C-PCM": 31.1}, "energy_without_thermal_terms_by_ωB97M-V_kJ_per_mol": -25.9, "note": "By ωB97M-V, with the thermal terms, it lies under a neighbouring minimum, and so is no barrier from that side.", "centre": "Si2", "centre's_charge": 2.12, "centre's_neighbours": [{"atoms": "Si2–O5", "group": "O(Si), which leaves", "length_ang": 1.576, "bond_order": 0.81, "charge": -1.01, "hydrogen_bonds_accepted": 0}, {"atoms": "Si2–F1", "group": "F", "length_ang": 1.586, "bond_order": 0.66, "charge": -0.56, "hydrogen_bonds_accepted": 0, "angle_from_the_leaving_atom": 113}, {"atoms": "Si2–F3", "group": "F", "length_ang": 1.588, "bond_order": 0.66, "charge": -0.57, "hydrogen_bonds_accepted": 0, "angle_from_the_leaving_atom": 110}, {"atoms": "Si2–F4", "group": "F", "length_ang": 1.582, "bond_order": 0.66, "charge": -0.56, "hydrogen_bonds_accepted": 0, "angle_from_the_leaving_atom": 114}, {"atoms": "Si2–O12", "group": "OH₂", "length_ang": 3.368, "bond_order": 0, "charge": -0.84, "hydrogen_bonds_accepted": 0, "angle_from_the_leaving_atom": 74}]}, {"point": "intermediate 3", "what": "an adduct", "molecules": "Si₂H₅O₂F₃ + C₂H₈N₂ + 3 H₂O", "free_energy_at_25_C_kJ_per_mol": {"ωB97M-V": 21.0, "PBE0-D3(BJ)": 18.6, "r²SCAN-D4": 13.8, "LC-ωPBE-D3(BJ)": 18.1, "ωB97M-V in C-PCM": 21.4}, "energy_without_thermal_terms_by_ωB97M-V_kJ_per_mol": -42.3, "centre": "Si2", "centre's_charge": 2.04, "centre's_neighbours": [{"atoms": "Si2–O5", "group": "O(Si), which leaves", "length_ang": 1.628, "bond_order": 0.71, "charge": -1.02, "hydrogen_bonds_accepted": 0}, {"atoms": "Si2–F1", "group": "F", "length_ang": 1.629, "bond_order": 0.6, "charge": -0.6, "hydrogen_bonds_accepted": 0, "angle_from_the_leaving_atom": 118}, {"atoms": "Si2–F3", "group": "F", "length_ang": 1.668, "bond_order": 0.56, "charge": -0.63, "hydrogen_bonds_accepted": 0, "angle_from_the_leaving_atom": 95}, {"atoms": "Si2–F4", "group": "F", "length_ang": 1.625, "bond_order": 0.6, "charge": -0.59, "hydrogen_bonds_accepted": 0, "angle_from_the_leaving_atom": 118}, {"atoms": "Si2–O12", "group": "OH₂", "length_ang": 1.862, "bond_order": 0.43, "charge": -0.73, "hydrogen_bonds_accepted": 0, "angle_from_the_leaving_atom": 94}]}, {"point": "saddle 3", "what": "Between the two ends of its descents, Si2–N11 forms.", "unstable_mode_per_cm": "93i", "that_mode_mostly_changes": ["Si2–N11"], "free_energy_at_25_C_kJ_per_mol": {"ωB97M-V": 24.3, "PBE0-D3(BJ)": 31.0, "r²SCAN-D4": 22.9, "LC-ωPBE-D3(BJ)": 26.9, "ωB97M-V in C-PCM": 24.8}, "energy_without_thermal_terms_by_ωB97M-V_kJ_per_mol": -33.8, "centre": "Si2", "centre's_charge": 2.01, "centre's_neighbours": [{"atoms": "Si2–O5", "group": "O(Si), which leaves", "length_ang": 1.653, "bond_order": 0.68, "charge": -1.03, "hydrogen_bonds_accepted": 0}, {"atoms": "Si2–F1", "group": "F", "length_ang": 1.68, "bond_order": 0.54, "charge": -0.62, "hydrogen_bonds_accepted": 0, "angle_from_the_leaving_atom": 93}, {"atoms": "Si2–F3", "group": "F", "length_ang": 1.628, "bond_order": 0.59, "charge": -0.6, "hydrogen_bonds_accepted": 0, "angle_from_the_leaving_atom": 110}, {"atoms": "Si2–F4", "group": "F", "length_ang": 1.645, "bond_order": 0.58, "charge": -0.6, "hydrogen_bonds_accepted": 0, "angle_from_the_leaving_atom": 144}, {"atoms": "Si2–O7", "group": "OH₂", "length_ang": 1.808, "bond_order": 0.48, "charge": -0.73, "hydrogen_bonds_accepted": 0, "angle_from_the_leaving_atom": 88}, {"atoms": "Si2–N11", "group": "NH₂(C)", "length_ang": 3.168, "bond_order": 0.04, "charge": -0.69, "hydrogen_bonds_accepted": 0, "angle_from_the_leaving_atom": 77}]}, {"point": "intermediate 4", "what": "an adduct", "molecules": "Si₂C₂H₁₃N₂O₂F₃ + 3 H₂O", "free_energy_at_25_C_kJ_per_mol": {"ωB97M-V": -20.3, "PBE0-D3(BJ)": -11.2, "r²SCAN-D4": -18.0, "LC-ωPBE-D3(BJ)": -23.5, "ωB97M-V in C-PCM": -15.4}, "energy_without_thermal_terms_by_ωB97M-V_kJ_per_mol": -94.8, "centre": "Si2", "centre's_charge": 1.93, "centre's_neighbours": [{"atoms": "Si2–O5", "group": "O(Si), which leaves", "length_ang": 1.711, "bond_order": 0.58, "charge": -1.04, "hydrogen_bonds_accepted": 0}, {"atoms": "Si2–F1", "group": "F", "length_ang": 1.697, "bond_order": 0.51, "charge": -0.63, "hydrogen_bonds_accepted": 0, "angle_from_the_leaving_atom": 94}, {"atoms": "Si2–F3", "group": "F", "length_ang": 1.684, "bond_order": 0.53, "charge": -0.64, "hydrogen_bonds_accepted": 0, "angle_from_the_leaving_atom": 94}, {"atoms": "Si2–F4", "group": "F", "length_ang": 1.699, "bond_order": 0.51, "charge": -0.65, "hydrogen_bonds_accepted": 0, "angle_from_the_leaving_atom": 173}, {"atoms": "Si2–O7", "group": "OH₂", "length_ang": 1.856, "bond_order": 0.43, "charge": -0.71, "hydrogen_bonds_accepted": 0, "angle_from_the_leaving_atom": 89}, {"atoms": "Si2–N11", "group": "NH₂(C)", "length_ang": 1.98, "bond_order": 0.42, "charge": -0.61, "hydrogen_bonds_accepted": 0, "angle_from_the_leaving_atom": 91}]}, {"point": "saddle 4", "what": "Between the two ends of its descents, H30 moves from O13 to N11.", "unstable_mode_per_cm": "90i", "that_mode_mostly_changes": ["N11–H30"], "free_energy_at_25_C_kJ_per_mol": {"ωB97M-V": -2.6, "PBE0-D3(BJ)": 9.9, "r²SCAN-D4": 1.6, "LC-ωPBE-D3(BJ)": -2.7, "ωB97M-V in C-PCM": 2.0}, "energy_without_thermal_terms_by_ωB97M-V_kJ_per_mol": -73.6, "centre": "Si2", "centre's_charge": 1.92, "centre's_neighbours": [{"atoms": "Si2–O5", "group": "O(Si), which leaves", "length_ang": 1.695, "bond_order": 0.6, "charge": -1.03, "hydrogen_bonds_accepted": 0}, {"atoms": "Si2–F1", "group": "F", "length_ang": 1.712, "bond_order": 0.49, "charge": -0.61, "hydrogen_bonds_accepted": 1, "angle_from_the_leaving_atom": 172}, {"atoms": "Si2–F3", "group": "F", "length_ang": 1.678, "bond_order": 0.53, "charge": -0.63, "hydrogen_bonds_accepted": 0, "angle_from_the_leaving_atom": 96}, {"atoms": "Si2–F4", "group": "F", "length_ang": 1.705, "bond_order": 0.51, "charge": -0.6, "hydrogen_bonds_accepted": 1, "angle_from_the_leaving_atom": 93}, {"atoms": "Si2–N8", "group": "NH₂(C)", "length_ang": 1.943, "bond_order": 0.45, "charge": -0.62, "hydrogen_bonds_accepted": 0, "angle_from_the_leaving_atom": 92}, {"atoms": "Si2–O13", "group": "OH₂", "length_ang": 1.893, "bond_order": 0.4, "charge": -0.7, "hydrogen_bonds_accepted": 0, "angle_from_the_leaving_atom": 88}], "other_changing_bonds": [{"atoms": "N11–H30", "length_ang": 2.864, "bond_order": 0}]}, {"point": "intermediate 5", "what": "an adduct", "molecules": "Si₂C₂H₁₃N₂O₂F₃ + 3 H₂O", "free_energy_at_25_C_kJ_per_mol": {"ωB97M-V": -47.7, "PBE0-D3(BJ)": -37.0, "r²SCAN-D4": -46.0, "LC-ωPBE-D3(BJ)": -52.4, "ωB97M-V in C-PCM": -34.5}, "energy_without_thermal_terms_by_ωB97M-V_kJ_per_mol": -133.5, "centre": "Si2", "centre's_charge": 1.9, "centre's_neighbours": [{"atoms": "Si2–O5", "group": "O(Si), which leaves", "length_ang": 1.714, "bond_order": 0.58, "charge": -1.04, "hydrogen_bonds_accepted": 0}, {"atoms": "Si2–F1", "group": "F", "length_ang": 1.731, "bond_order": 0.48, "charge": -0.62, "hydrogen_bonds_accepted": 1, "angle_from_the_leaving_atom": 176}, {"atoms": "Si2–F3", "group": "F", "length_ang": 1.706, "bond_order": 0.51, "charge": -0.65, "hydrogen_bonds_accepted": 0, "angle_from_the_leaving_atom": 93}, {"atoms": "Si2–F4", "group": "F", "length_ang": 1.717, "bond_order": 0.49, "charge": -0.6, "hydrogen_bonds_accepted": 1, "angle_from_the_leaving_atom": 94}, {"atoms": "Si2–N8", "group": "NH₂(C)", "length_ang": 1.996, "bond_order": 0.41, "charge": -0.61, "hydrogen_bonds_accepted": 0, "angle_from_the_leaving_atom": 91}, {"atoms": "Si2–O13", "group": "OH", "length_ang": 1.766, "bond_order": 0.54, "charge": -0.86, "hydrogen_bonds_accepted": 2, "angle_from_the_leaving_atom": 89}]}, {"point": "saddle 5", "what": "Between the two ends of its descents, Si2–N11 breaks.", "unstable_mode_per_cm": "60i", "that_mode_mostly_changes": ["Si2–N11"], "free_energy_at_25_C_kJ_per_mol": {"ωB97M-V": -20.6, "PBE0-D3(BJ)": -9.6, "r²SCAN-D4": -16.3, "LC-ωPBE-D3(BJ)": -20.3, "ωB97M-V in C-PCM": -19.2}, "energy_without_thermal_terms_by_ωB97M-V_kJ_per_mol": -90.4, "centre": "Si2", "centre's_charge": 1.98, "centre's_neighbours": [{"atoms": "Si2–O5", "group": "O(Si), which leaves", "length_ang": 1.733, "bond_order": 0.56, "charge": -1.02, "hydrogen_bonds_accepted": 2}, {"atoms": "Si2–F1", "group": "F", "length_ang": 1.644, "bond_order": 0.57, "charge": -0.6, "hydrogen_bonds_accepted": 0, "angle_from_the_leaving_atom": 95}, {"atoms": "Si2–F3", "group": "F", "length_ang": 1.65, "bond_order": 0.58, "charge": -0.6, "hydrogen_bonds_accepted": 0, "angle_from_the_leaving_atom": 89}, {"atoms": "Si2–F4", "group": "F", "length_ang": 1.704, "bond_order": 0.53, "charge": -0.64, "hydrogen_bonds_accepted": 0, "angle_from_the_leaving_atom": 173}, {"atoms": "Si2–N11", "group": "NH₂(C)", "length_ang": 3.239, "bond_order": 0.04, "charge": -0.69, "hydrogen_bonds_accepted": 0, "angle_from_the_leaving_atom": 88}, {"atoms": "Si2–O12", "group": "OH", "length_ang": 1.685, "bond_order": 0.67, "charge": -0.88, "hydrogen_bonds_accepted": 1, "angle_from_the_leaving_atom": 90}]}, "intermediate 1", "saddle 1", "intermediate 2", "saddle 2", "the products' complex"], "barrier_at_25_C_kJ_per_mol": {"ωB97M-V": 39.0, "PBE0-D3(BJ)": 45.8, "r²SCAN-D4": 43.6, "LC-ωPBE-D3(BJ)": 40.4, "ωB97M-V in C-PCM": 43.9}}, "a_third_path": {"mechanism": "associative: the centre takes a new group, and the bond breaks afterwards", "points": ["the reactants' complex", "held point 1", "intermediate 1", {"point": "saddle 6", "what": "Between the two ends of its descents, H31 moves from O13 to N11.", "unstable_mode_per_cm": "836i", "that_mode_mostly_changes": ["N11–H31", "O13–H31"], "free_energy_at_25_C_kJ_per_mol": {"ωB97M-V": -44.1, "PBE0-D3(BJ)": -46.1, "r²SCAN-D4": -54.5, "LC-ωPBE-D3(BJ)": -50.8, "ωB97M-V in C-PCM": -37.8}, "energy_without_thermal_terms_by_ωB97M-V_kJ_per_mol": -104.3, "note": "By ωB97M-V, with the thermal terms, it lies under a neighbouring minimum, and so is no barrier from that side.", "centre": "Si2", "centre's_charge": 1.96, "centre's_neighbours": [{"atoms": "Si2–O5", "group": "O(Si), which leaves", "length_ang": 1.664, "bond_order": 0.68, "charge": -1.03, "hydrogen_bonds_accepted": 0}, {"atoms": "Si2–F1", "group": "F", "length_ang": 1.793, "bond_order": 0.42, "charge": -0.63, "hydrogen_bonds_accepted": 1, "angle_from_the_leaving_atom": 89}, {"atoms": "Si2–F3", "group": "F", "length_ang": 1.701, "bond_order": 0.51, "charge": -0.65, "hydrogen_bonds_accepted": 0, "angle_from_the_leaving_atom": 91}, {"atoms": "Si2–F4", "group": "F", "length_ang": 1.648, "bond_order": 0.58, "charge": -0.61, "hydrogen_bonds_accepted": 0, "angle_from_the_leaving_atom": 119}, {"atoms": "Si2–O13", "group": "OH", "length_ang": 1.634, "bond_order": 0.77, "charge": -0.96, "hydrogen_bonds_accepted": 2, "angle_from_the_leaving_atom": 122}], "other_changing_bonds": [{"atoms": "N11–H31", "length_ang": 1.298, "bond_order": 0.42}, {"atoms": "O13–H31", "length_ang": 1.207, "bond_order": 0.43}]}, {"point": "intermediate 6", "what": "an adduct", "molecules": "Si₂H₃O₂F₃²⁻ + C₂H₁₀N₂²⁺ + 3 H₂O", "free_energy_at_25_C_kJ_per_mol": {"ωB97M-V": -33.7, "PBE0-D3(BJ)": -36.1, "r²SCAN-D4": -42.6, "LC-ωPBE-D3(BJ)": -41.2, "ωB97M-V in C-PCM": -24.6}, "energy_without_thermal_terms_by_ωB97M-V_kJ_per_mol": -107.1, "centre": "Si2", "centre's_charge": 1.94, "centre's_neighbours": [{"atoms": "Si2–O5", "group": "O(Si), which leaves", "length_ang": 1.671, "bond_order": 0.66, "charge": -1.03, "hydrogen_bonds_accepted": 0}, {"atoms": "Si2–F1", "group": "F", "length_ang": 1.827, "bond_order": 0.4, "charge": -0.63, "hydrogen_bonds_accepted": 1, "angle_from_the_leaving_atom": 87}, {"atoms": "Si2–F3", "group": "F", "length_ang": 1.71, "bond_order": 0.5, "charge": -0.66, "hydrogen_bonds_accepted": 0, "angle_from_the_leaving_atom": 91}, {"atoms": "Si2–F4", "group": "F", "length_ang": 1.651, "bond_order": 0.58, "charge": -0.61, "hydrogen_bonds_accepted": 0, "angle_from_the_leaving_atom": 118}, {"atoms": "Si2–O13", "group": "O", "length_ang": 1.612, "bond_order": 0.84, "charge": -1.03, "hydrogen_bonds_accepted": 3, "angle_from_the_leaving_atom": 122}]}, {"point": "saddle 7", "what": "Between the two ends of its descents, Si2–O5 breaks.", "unstable_mode_per_cm": "112i", "that_mode_mostly_changes": ["Si2–O5"], "free_energy_at_25_C_kJ_per_mol": {"ωB97M-V": 3.7, "PBE0-D3(BJ)": -1.1, "r²SCAN-D4": -10.3, "LC-ωPBE-D3(BJ)": -0.3, "ωB97M-V in C-PCM": 13.0}, "energy_without_thermal_terms_by_ωB97M-V_kJ_per_mol": -63.0, "centre": "Si2", "centre's_charge": 2.01, "centre's_neighbours": [{"atoms": "Si2–O5", "group": "O(Si), which leaves", "length_ang": 2.515, "bond_order": 0.15, "charge": -1.03, "hydrogen_bonds_accepted": 2}, {"atoms": "Si2–F1", "group": "F", "length_ang": 1.612, "bond_order": 0.61, "charge": -0.58, "hydrogen_bonds_accepted": 0, "angle_from_the_leaving_atom": 77}, {"atoms": "Si2–F3", "group": "F", "length_ang": 1.61, "bond_order": 0.62, "charge": -0.58, "hydrogen_bonds_accepted": 0, "angle_from_the_leaving_atom": 77}, {"atoms": "Si2–F4", "group": "F", "length_ang": 1.642, "bond_order": 0.58, "charge": -0.61, "hydrogen_bonds_accepted": 0, "angle_from_the_leaving_atom": 169}, {"atoms": "Si2–O13", "group": "O", "length_ang": 1.567, "bond_order": 0.97, "charge": -1.04, "hydrogen_bonds_accepted": 3, "angle_from_the_leaving_atom": 85}]}, "the products' complex"], "barrier_at_25_C_kJ_per_mol": {"ωB97M-V": 58.3, "PBE0-D3(BJ)": 49.8, "r²SCAN-D4": 47.6, "LC-ωPBE-D3(BJ)": 55.1, "ωB97M-V in C-PCM": 64.7}}, "other_minima": [{"point": "intermediate 7", "what": "an adduct", "molecules": "Si₂H₆O₃F₃⁻ + C₂H₉N₂⁺ + 2 H₂O", "free_energy_at_25_C_kJ_per_mol": {"ωB97M-V": -41.4, "PBE0-D3(BJ)": -34.2, "r²SCAN-D4": -44.7, "LC-ωPBE-D3(BJ)": -46.5, "ωB97M-V in C-PCM": -38.8}, "energy_without_thermal_terms_by_ωB97M-V_kJ_per_mol": -116.0, "centre": "Si2", "centre's_charge": 1.93, "centre's_neighbours": [{"atoms": "Si2–O5", "group": "O(Si), which leaves", "length_ang": 1.753, "bond_order": 0.52, "charge": -1.02, "hydrogen_bonds_accepted": 1}, {"atoms": "Si2–F1", "group": "F", "length_ang": 1.7, "bond_order": 0.49, "charge": -0.65, "hydrogen_bonds_accepted": 0, "angle_from_the_leaving_atom": 90}, {"atoms": "Si2–F3", "group": "F", "length_ang": 1.712, "bond_order": 0.49, "charge": -0.64, "hydrogen_bonds_accepted": 0, "angle_from_the_leaving_atom": 90}, {"atoms": "Si2–F4", "group": "F", "length_ang": 1.705, "bond_order": 0.51, "charge": -0.65, "hydrogen_bonds_accepted": 0, "angle_from_the_leaving_atom": 170}, {"atoms": "Si2–O7", "group": "OH₂", "length_ang": 1.914, "bond_order": 0.4, "charge": -0.71, "hydrogen_bonds_accepted": 0, "angle_from_the_leaving_atom": 85}, {"atoms": "Si2–O13", "group": "OH", "length_ang": 1.74, "bond_order": 0.58, "charge": -0.9, "hydrogen_bonds_accepted": 1, "angle_from_the_leaving_atom": 96}]}], "ways_into_side_wells": [{"from": "intermediate 1", "to": "intermediate 7", "point": "saddle 8", "what": "Between the two ends of its descents, Si2–O7 forms.", "unstable_mode_per_cm": "85i", "that_mode_mostly_changes": ["Si2–O7"], "free_energy_at_25_C_kJ_per_mol": {"ωB97M-V": -28.8, "PBE0-D3(BJ)": -18.5, "r²SCAN-D4": -26.7, "LC-ωPBE-D3(BJ)": -28.8, "ωB97M-V in C-PCM": -27.1}, "energy_without_thermal_terms_by_ωB97M-V_kJ_per_mol": -98.1, "centre": "Si2", "centre's_charge": 1.97, "centre's_neighbours": [{"atoms": "Si2–O5", "group": "O(Si), which leaves", "length_ang": 1.701, "bond_order": 0.61, "charge": -1.01, "hydrogen_bonds_accepted": 1}, {"atoms": "Si2–F1", "group": "F", "length_ang": 1.681, "bond_order": 0.52, "charge": -0.64, "hydrogen_bonds_accepted": 0, "angle_from_the_leaving_atom": 89}, {"atoms": "Si2–F3", "group": "F", "length_ang": 1.703, "bond_order": 0.51, "charge": -0.63, "hydrogen_bonds_accepted": 0, "angle_from_the_leaving_atom": 89}, {"atoms": "Si2–F4", "group": "F", "length_ang": 1.661, "bond_order": 0.57, "charge": -0.61, "hydrogen_bonds_accepted": 0, "angle_from_the_leaving_atom": 148}, {"atoms": "Si2–O7", "group": "OH₂", "length_ang": 2.724, "bond_order": 0.1, "charge": -0.8, "hydrogen_bonds_accepted": 0, "angle_from_the_leaving_atom": 74}, {"atoms": "Si2–O13", "group": "OH", "length_ang": 1.684, "bond_order": 0.65, "charge": -0.9, "hydrogen_bonds_accepted": 1, "angle_from_the_leaving_atom": 106}]}], "net_reaction": {"about": "That bond's reaction with the neutral reagent, between separate molecules in the continuum with no explicit water, each at 1 mol/L but for water, which is pure. Against eight measured equilibria, ωB97M-V's net reactions are 28 kJ/mol (109%) too favourable for the four in which HF replaces a borate's OH, and 6 (47%) off on average for the rest.", "smiles": "F[Si](F)(F)O[SiH3] + O >> O[SiH3] + O[Si](F)(F)F", "free_energy_at_25_C_kJ_per_mol": {"ωB97M-V": 1.5, "PBE0-D3(BJ)": 1.7, "r²SCAN-D4": 0.1, "LC-ωPBE-D3(BJ)": 3.7, "CCSD(T)": 4.0, "ωB97M-V in C-PCM": 2.2}, "energy_without_thermal_terms_by_ωB97M-V_kJ_per_mol": 16.2}, "other_saddles_or_held_points": {"about": "These are the structures' own B3LYP-D4 energies, with no thermal terms, above the reactants' complex. None is on the paths above.", "list": [{"between": ["the products' complex", "intermediate 1"], "is_a_saddle": true, "energy_kJ_per_mol": -57.8, "changing_bonds_ang": ["Si–O 2.47", "N–H 1.08", "O–H 1.54"]}, {"between": ["intermediate 4", "an adduct"], "is_a_saddle": true, "energy_kJ_per_mol": -39.4, "changing_bonds_ang": ["Si–O 2.79"]}, {"between": ["intermediate 2", "an adduct"], "is_a_saddle": true, "energy_kJ_per_mol": -34.6, "changing_bonds_ang": ["N–H 2.51"]}, {"between": ["the reactants' complex", "an adduct"], "is_a_saddle": true, "energy_kJ_per_mol": 8.2, "changing_bonds_ang": ["Si–N 3.01"]}]}, "starts_in_the_search": 9020, "doubts": ["Some of these results are doubtful; see the notes after them."], "series": ["Si–OSiH₃, with OH or F on the centre, in which what changes is the number of F groups on the centre", "Si–OSiH₃, with F or OSiH₃ on the centre, in which what changes is the number of OSiH₃ groups on the centre", "SiF₃ bound to another Si through O, in which what changes is the group that leaves", "Si–OSiH₃, with F or CH₃ on the centre, in which what changes is the number of CH₃ groups on the centre", "SiF₃ bound to SiH₃ through a bridge, in which what changes is the bridge", "SiF₃–OSiH₃ with each etchant"], "structures_ang": {"the separate cluster": ["F -0.840 -1.371 2.127", "Si -1.008 -0.107 1.184", "F -0.867 1.173 2.108", "F -2.503 -0.129 0.655", "O 0.038 -0.112 0.014", "Si 1.081 0.096 -1.262", "H 1.416 1.532 -1.351", "H 0.395 -0.367 -2.486", "H 2.287 -0.714 -0.989"], "the reactants' complex": ["F 0.685 3.199 -2.743", "Si 0.260 2.384 -1.449", "F 0.785 3.225 -0.214", "F 1.084 1.033 -1.491", "O -1.290 2.127 -1.407", "Si -2.940 2.311 -1.299", "O -1.768 2.802 1.965", "N 0.989 -2.652 1.110", "C 0.236 -3.228 -0.015", "C -0.133 -2.186 -1.062", "N -1.076 -1.185 -0.536", "O 2.408 0.986 1.629", "O -0.351 0.536 1.510", "O 3.188 -1.272 0.339", "H -3.483 2.154 -2.666", "H -3.240 3.658 -0.773", "H -3.454 1.250 -0.411", "H -1.234 1.994 1.749", "H -1.301 3.532 1.535", "H 1.245 -3.389 1.770", "H 0.404 -1.997 1.633", "H 0.870 -3.990 -0.495", "H -0.684 -3.741 0.324", "H 0.774 -1.659 -1.396", "H -0.545 -2.717 -1.940", "H -1.946 -1.645 -0.258", "H -1.334 -0.540 -1.284", "H 2.663 1.760 1.105", "H 2.778 0.206 1.138", "H 0.623 0.672 1.512", "H -0.561 -0.096 0.759", "H 3.959 -1.702 0.736", "H 2.387 -1.830 0.627"], "held point 1": ["F -1.675 1.117 -2.617", "Si -1.803 -0.461 -2.688", "F -1.927 -0.989 -1.198", "F -3.200 -0.765 -3.375", "O -0.635 -1.149 -3.489", "Si 0.929 -1.337 -4.033", "O -0.456 -1.568 2.253", "N 0.878 0.671 3.184", "C 1.430 1.659 2.243", "C 0.336 2.382 1.468", "N -0.409 1.482 0.575", "O -3.009 -0.810 1.675", "O 1.139 0.112 -1.155", "O 0.917 -2.353 -0.067", "H 0.818 -2.014 -5.344", "H 1.555 -0.010 -4.194", "H 1.673 -2.185 -3.083", "H 0.032 -0.742 2.552", "H 0.010 -1.866 1.439", "H 1.637 0.241 3.717", "H 0.287 1.142 3.874", "H 2.094 1.130 1.540", "H 2.042 2.422 2.759", "H 0.809 3.162 0.851", "H -0.331 2.899 2.185", "H -1.101 2.014 0.045", "H -0.937 0.796 1.116", "H -2.078 -1.093 1.869", "H -3.027 -0.702 0.712", "H 0.588 0.661 -0.496", "H 1.028 -1.472 -0.513", "H 2.029 0.493 -1.138", "H 0.356 -2.867 -0.666"], "intermediate 1": ["F 1.385 -0.585 -1.338", "Si 1.528 0.848 -0.381", "F 1.628 2.347 0.490", "F 0.698 1.651 -1.550", "O 3.177 0.776 -0.509", "Si 4.435 1.696 0.024", "O -0.516 3.945 1.039", "N -1.234 -1.490 -1.715", "C -1.566 -2.776 -1.040", "C -1.495 -2.684 0.475", "N -0.138 -2.390 0.959", "O -1.674 1.426 1.486", "O 0.698 0.173 0.873", "O -2.834 0.622 -0.828", "H 4.392 3.061 -0.556", "H 4.448 1.791 1.504", "H 5.678 1.024 -0.425", "H -0.328 4.472 1.830", "H 0.315 3.456 0.855", "H -1.376 -1.569 -2.728", "H -1.845 -0.702 -1.373", "H -0.873 -3.540 -1.422", "H -2.585 -3.052 -1.343", "H -1.879 -3.643 0.866", "H -2.173 -1.893 0.833", "H 0.521 -3.091 0.610", "H -0.118 -2.472 1.978", "H -0.816 0.954 1.351", "H -1.422 2.372 1.400", "H -0.242 -1.214 -1.573", "H 0.422 -0.803 0.804", "H -3.744 0.349 -0.634", "H -2.466 0.943 0.039"], "saddle 1": ["F 1.161 0.990 -2.499", "Si 1.202 1.742 -0.999", "F 0.802 3.293 -1.368", "F 2.857 1.972 -1.278", "O -0.405 1.193 -0.706", "Si -1.845 1.559 -1.410", "O 2.134 -1.017 -0.713", "N -0.235 -2.338 -0.196", "C -0.484 -2.556 1.235", "C -0.091 -1.356 2.083", "N -0.881 -0.142 1.738", "O 0.021 2.308 2.828", "O 1.513 1.627 0.656", "O -0.334 -1.198 -3.383", "H -2.784 0.453 -1.100", "H -1.727 1.709 -2.881", "H -2.395 2.820 -0.851", "H 2.452 1.725 0.868", "H 2.303 -1.136 -1.658", "H 1.277 -1.512 -0.545", "H -0.978 -1.776 -0.617", "H -1.537 -2.821 1.444", "H 0.133 -3.402 1.571", "H -0.268 -1.574 3.145", "H 0.967 -1.097 1.947", "H -0.657 0.655 2.372", "H -1.892 -0.319 1.797", "H 0.602 2.317 3.604", "H 0.625 2.189 2.054", "H -0.665 0.220 0.781", "H -0.253 -3.231 -0.690", "H -0.801 -0.864 -4.163", "H 0.184 -0.434 -3.066"], "intermediate 2": ["F -2.315 -2.448 1.291", "Si -0.826 -2.066 0.495", "F -0.628 -3.730 0.071", "F 0.010 -2.391 1.967", "O -0.989 -0.360 0.982", "Si -2.295 0.351 1.662", "O 0.708 -1.660 -0.316", "N 1.160 1.277 1.124", "C 1.180 2.241 -0.009", "C 1.665 1.631 -1.311", "N 0.770 0.575 -1.847", "O 2.951 -0.928 0.969", "O -1.719 -1.776 -1.017", "O -2.030 0.618 -2.095", "H -1.972 1.801 1.775", "H -2.593 -0.142 3.032", "H -3.525 0.226 0.838", "H -2.554 -2.261 -1.025", "H 0.975 -2.385 -0.899", "H 1.073 1.775 2.017", "H 0.339 0.605 1.060", "H 0.166 2.653 -0.114", "H 1.861 3.061 0.254", "H 2.666 1.193 -1.191", "H 1.729 2.435 -2.057", "H 1.081 0.293 -2.784", "H 0.764 -0.307 -1.249", "H 2.129 -1.307 0.552", "H 3.061 -1.410 1.802", "H -0.228 0.872 -1.936", "H 2.016 0.683 1.169", "H -2.640 1.158 -1.572", "H -1.986 -0.275 -1.636"], "saddle 2": ["F 1.337 -0.221 -2.031", "Si 2.018 1.119 -1.194", "F 3.495 0.987 -1.937", "F 2.434 2.430 -0.218", "O -0.187 1.292 -0.126", "Si -1.259 2.432 -0.648", "O 2.245 0.048 0.119", "N 0.376 -1.918 0.538", "C 0.173 -2.112 2.002", "C 0.195 -0.798 2.768", "N -0.766 0.177 2.234", "O -2.135 -1.349 -0.666", "O 1.221 2.195 -2.238", "O -1.127 -0.626 -3.110", "H -1.707 2.165 -2.035", "H -0.704 3.805 -0.567", "H -2.454 2.371 0.239", "H 0.809 1.759 -2.996", "H 2.475 0.500 0.942", "H 1.115 -1.191 0.341", "H -0.516 -1.632 0.073", "H -0.786 -2.633 2.136", "H 0.974 -2.763 2.376", "H 0.004 -1.041 3.828", "H 1.200 -0.352 2.714", "H -0.786 1.001 2.840", "H -1.715 -0.208 2.255", "H -1.866 -1.100 -1.585", "H -2.633 -2.173 -0.764", "H -0.392 0.829 0.767", "H 0.668 -2.795 0.095", "H -0.225 -0.433 -2.776", "H -1.481 0.236 -3.377"], "the products' complex": ["F -1.532 -1.314 -2.112", "Si -0.725 0.063 -2.591", "F -1.778 0.949 -1.545", "F 0.213 -0.898 -3.628", "O 0.571 1.873 0.518", "Si 0.867 3.455 0.650", "O 0.624 0.480 -1.726", "N 1.427 -0.338 1.759", "C 0.213 -0.877 2.430", "C -0.994 -0.892 1.506", "N -1.532 0.473 1.251", "O -0.088 -3.490 -1.063", "O -1.290 0.912 -3.914", "O 2.013 -1.665 -0.668", "H 2.080 3.741 1.476", "H 1.094 4.101 -0.678", "H -0.265 4.192 1.293", "H -1.934 1.597 -3.684", "H 0.532 1.064 -0.917", "H 1.243 0.631 1.354", "H 2.214 -0.283 2.413", "H 0.427 -1.905 2.750", "H 0.017 -0.271 3.326", "H -0.738 -1.337 0.537", "H -1.788 -1.497 1.961", "H -2.003 0.851 2.080", "H -0.743 1.153 0.959", "H 0.076 -4.168 -1.736", "H -0.667 -2.837 -1.501", "H -2.201 0.465 0.471", "H 1.713 -0.937 0.947", "H 1.597 -0.901 -1.135", "H 1.357 -2.389 -0.784"], "held point 2": ["F -1.520 2.142 3.088", "Si -0.679 1.632 1.844", "F 0.231 2.853 1.395", "F 0.321 0.524 2.367", "O -1.582 1.149 0.645", "Si -3.071 0.892 -0.061", "O -0.783 -2.294 0.954", "N 2.236 -0.971 -0.725", "C 2.409 0.487 -0.726", "C 1.930 1.201 -1.989", "N 0.463 1.161 -2.118", "O -2.304 -1.116 2.919", "O -0.916 -1.135 -1.572", "O 1.929 -2.162 1.689", "H -2.964 1.307 -1.473", "H -3.436 -0.530 0.064", "H -4.051 1.740 0.656", "H 0.157 -2.261 1.247", "H -0.795 -1.860 0.070", "H 2.154 -1.694 0.818", "H 2.881 -1.402 -1.390", "H 3.477 0.707 -0.573", "H 1.879 0.905 0.146", "H 2.368 0.709 -2.873", "H 2.310 2.240 -1.974", "H 0.039 1.810 -1.451", "H 0.184 1.495 -3.043", "H -1.789 -1.536 2.186", "H -3.231 -1.232 2.666", "H -0.394 -0.304 -1.817", "H -0.771 -1.756 -2.301", "H 1.294 -1.216 -1.039", "H 2.023 -1.482 2.372"], "intermediate 3": ["F -1.978 1.798 3.376", "Si -1.091 1.388 2.073", "F -0.501 2.943 1.948", "F 0.422 0.799 2.162", "O -1.825 1.385 0.620", "Si -3.171 1.079 -0.276", "O -0.689 -2.165 1.032", "N 2.339 -1.111 -0.840", "C 2.405 0.350 -0.683", "C 1.800 1.159 -1.828", "N 0.333 1.031 -1.860", "O -1.593 -0.363 2.462", "O -0.931 -1.353 -1.525", "O 1.986 -2.387 1.509", "H -2.822 1.255 -1.701", "H -3.658 -0.299 -0.031", "H -4.232 2.044 0.101", "H 0.278 -2.265 1.242", "H -0.740 -1.887 0.076", "H 2.251 -1.909 0.652", "H 3.015 -1.424 -1.539", "H 3.462 0.632 -0.561", "H 1.893 0.624 0.254", "H 2.201 0.798 -2.790", "H 2.114 2.214 -1.720", "H -0.076 1.526 -1.063", "H -0.042 1.485 -2.694", "H -1.216 -1.152 1.834", "H -2.525 -0.537 2.667", "H -0.429 -0.491 -1.714", "H -0.671 -1.972 -2.223", "H 1.419 -1.389 -1.187", "H 2.271 -1.805 2.228"], "saddle 3": ["F -0.871 2.143 3.000", "Si -0.169 2.057 1.476", "F 0.144 3.651 1.371", "F 1.161 1.369 2.156", "O -1.614 1.726 0.745", "Si -3.169 1.446 1.201", "O 0.635 1.687 -0.100", "N 1.874 -2.400 0.292", "C 0.466 -2.765 0.047", "C -0.477 -1.602 0.367", "N -0.413 -1.091 1.736", "O 1.711 0.061 -3.244", "O -0.675 1.300 -2.392", "O 2.501 0.091 -0.582", "H -3.270 0.367 2.210", "H -3.785 2.681 1.748", "H -3.908 1.041 -0.020", "H 1.440 1.012 -0.213", "H 0.057 1.592 -0.907", "H 2.495 -3.100 -0.118", "H 2.074 -2.410 1.295", "H 0.360 -3.022 -1.019", "H 0.170 -3.657 0.631", "H -0.264 -0.774 -0.324", "H -1.512 -1.923 0.163", "H -0.733 -1.799 2.400", "H 0.543 -0.852 1.998", "H 0.857 0.512 -3.064", "H 2.174 0.642 -3.867", "H -1.448 0.716 -2.323", "H -0.996 2.094 -2.849", "H 2.366 0.054 -1.559", "H 2.275 -0.849 -0.256"], "intermediate 4": ["F -1.007 1.346 3.046", "Si -0.227 1.508 1.548", "F -0.341 3.188 1.566", "F 1.291 1.578 2.309", "O -1.669 1.312 0.648", "Si -3.244 1.193 1.040", "O 0.709 1.589 -0.053", "N 1.772 -2.513 0.291", "C 0.307 -2.658 0.400", "C -0.397 -1.305 0.429", "N 0.071 -0.450 1.550", "O 1.574 -0.011 -3.329", "O -0.561 1.573 -2.420", "O 2.564 -0.059 -0.735", "H -3.531 -0.024 1.845", "H -3.732 2.374 1.802", "H -4.024 1.103 -0.222", "H 1.484 0.945 -0.251", "H 0.155 1.618 -0.879", "H 2.165 -3.278 -0.257", "H 2.213 -2.577 1.210", "H -0.063 -3.203 -0.482", "H 0.024 -3.248 1.289", "H -0.212 -0.768 -0.509", "H -1.480 -1.445 0.530", "H -0.317 -0.811 2.427", "H 1.084 -0.562 1.652", "H 0.807 0.569 -3.125", "H 2.080 0.467 -4.004", "H -1.437 1.154 -2.407", "H -0.701 2.443 -2.825", "H 2.338 -0.079 -1.694", "H 2.307 -0.970 -0.392"], "saddle 4": ["F -0.492 -1.004 -1.924", "Si -0.799 -0.299 -0.395", "F -2.440 -0.188 -0.730", "F -0.954 -1.865 0.262", "O -0.879 0.455 1.121", "Si -1.388 0.072 2.618", "O 1.008 -3.161 -2.699", "N -0.518 1.400 -1.295", "C -1.042 2.676 -0.714", "C 0.089 3.620 -0.327", "N 1.065 2.966 0.546", "O 0.669 -3.614 1.614", "O 1.082 -0.370 -0.189", "O 2.315 -2.597 -0.348", "H -2.749 -0.529 2.611", "H -0.465 -0.882 3.288", "H -1.430 1.320 3.423", "H 0.378 -2.441 -2.487", "H 0.474 -3.970 -2.704", "H 0.493 1.501 -1.433", "H -0.902 1.283 -2.236", "H -1.688 3.162 -1.457", "H -1.653 2.429 0.162", "H -0.375 4.522 0.117", "H 0.615 3.949 -1.240", "H 1.837 3.603 0.748", "H 0.640 2.722 1.442", "H -0.016 -3.041 1.214", "H 0.335 -4.518 1.508", "H 1.399 0.123 0.585", "H 1.942 -2.943 -1.195", "H 1.593 -1.268 -0.245", "H 1.856 -3.111 0.358"], "intermediate 5": ["F -0.666 -1.310 -2.104", "Si -0.991 -0.447 -0.639", "F -2.627 -0.343 -1.113", "F -1.319 -1.924 0.171", "O -1.252 0.512 0.758", "Si -1.831 0.196 2.244", "O 1.841 -1.574 1.972", "N -0.709 1.181 -1.761", "C -0.510 2.543 -1.201", "C 0.903 2.808 -0.712", "N 1.267 2.034 0.506", "O 0.547 -3.818 0.819", "O 0.734 -0.493 -0.265", "O 1.068 -3.523 -1.966", "H -0.944 -0.717 3.016", "H -1.910 1.483 2.985", "H -3.191 -0.405 2.214", "H 1.281 -1.351 2.732", "H 1.404 -1.129 1.201", "H 0.055 0.980 -2.414", "H -1.546 1.215 -2.350", "H -0.709 3.279 -1.993", "H -1.241 2.701 -0.399", "H 1.005 3.875 -0.476", "H 1.640 2.552 -1.488", "H 2.225 2.252 0.805", "H 0.639 2.247 1.289", "H 1.142 -3.207 1.303", "H -0.220 -3.241 0.623", "H 1.194 0.997 0.307", "H 0.446 -2.784 -2.105", "H 1.281 -0.889 -0.958", "H 0.993 -3.702 -1.003"], "saddle 5": ["F -1.999 2.581 2.016", "Si -1.088 2.103 0.734", "F 0.460 2.610 0.995", "F -1.350 3.574 -0.085", "O -0.659 0.573 1.427", "Si -1.515 -0.485 2.350", "O -2.253 -1.282 -1.228", "N 0.537 -1.218 -0.653", "C 1.354 -0.983 -1.871", "C 0.839 0.235 -2.627", "N 0.862 1.409 -1.758", "O -2.023 1.314 -0.425", "O 2.000 0.169 2.258", "O 2.083 -2.457 1.399", "H -1.341 -0.180 3.793", "H -2.963 -0.448 2.027", "H -0.995 -1.849 2.088", "H -0.429 -1.526 -0.885", "H -2.907 -1.732 -0.674", "H 0.988 -1.891 -0.001", "H 0.419 -0.337 -0.127", "H 1.315 -1.887 -2.493", "H 2.392 -0.827 -1.544", "H 1.443 0.340 -3.547", "H -0.201 0.056 -2.944", "H 1.819 1.731 -1.607", "H 0.352 2.185 -2.180", "H -2.245 -0.343 -0.916", "H -2.407 1.912 -1.082", "H 2.664 0.707 1.802", "H 1.135 0.489 1.921", "H 1.607 -2.997 2.048", "H 2.105 -1.549 1.790"], "saddle 6": ["F 0.868 0.570 -1.824", "Si 0.886 1.969 -0.702", "F 0.918 3.398 0.219", "F 0.212 2.819 -1.943", "O 2.544 1.843 -0.629", "Si 3.622 0.702 -1.123", "O -0.053 1.541 2.973", "N -1.589 -0.652 -2.000", "C -1.531 -2.012 -1.390", "C -1.317 -1.978 0.114", "N -0.056 -1.322 0.508", "O 0.182 -1.153 3.492", "O -0.084 1.173 0.344", "O -2.719 1.313 -0.263", "H 3.730 0.642 -2.601", "H 4.942 1.095 -0.571", "H 3.275 -0.644 -0.601", "H 0.721 2.070 3.215", "H -0.037 1.492 1.974", "H -1.940 -0.700 -2.963", "H -2.207 -0.005 -1.458", "H -0.725 -2.564 -1.895", "H -2.483 -2.514 -1.604", "H -1.339 -3.021 0.467", "H -2.143 -1.444 0.605", "H 0.744 -1.742 0.025", "H 0.100 -1.448 1.520", "H 0.149 -0.170 3.382", "H 1.062 -1.335 3.852", "H -0.647 -0.203 -2.033", "H -0.056 -0.033 0.361", "H -3.245 0.967 0.473", "H -1.785 1.344 0.074"], "intermediate 6": ["F 0.771 0.704 -1.853", "Si 0.875 2.053 -0.625", "F 1.073 3.446 0.346", "F 0.351 3.022 -1.854", "O 2.514 1.738 -0.534", "Si 3.467 0.537 -1.126", "O -0.185 1.540 2.928", "N -1.575 -0.646 -1.980", "C -1.434 -2.005 -1.386", "C -1.237 -1.985 0.119", "N 0.006 -1.297 0.543", "O 0.292 -1.105 3.380", "O -0.189 1.314 0.335", "O -2.742 1.278 -0.286", "H 3.589 0.588 -2.604", "H 4.818 0.743 -0.543", "H 2.987 -0.808 -0.718", "H 0.512 2.155 3.200", "H -0.157 1.531 1.914", "H -1.925 -0.708 -2.943", "H -2.229 -0.037 -1.431", "H -0.593 -2.503 -1.891", "H -2.351 -2.566 -1.607", "H -1.200 -3.026 0.468", "H -2.077 -1.485 0.620", "H 0.832 -1.665 0.059", "H 0.159 -1.411 1.568", "H 0.176 -0.121 3.306", "H 1.194 -1.229 3.713", "H -0.661 -0.134 -2.010", "H -0.048 -0.218 0.392", "H -3.229 0.946 0.483", "H -1.784 1.352 0.016"], "saddle 7": ["F 0.703 2.653 -1.664", "Si 0.478 2.384 -0.090", "F 1.883 2.400 0.694", "F 0.017 3.910 0.305", "O 1.592 0.264 -0.859", "Si 2.688 0.380 -2.042", "O 2.395 -0.924 1.332", "N -0.427 -1.379 -1.287", "C -0.484 -2.430 -0.238", "C -1.130 -1.962 1.054", "N -0.396 -0.851 1.713", "O -2.582 2.221 2.130", "O -0.682 1.441 0.381", "O -2.571 0.531 -1.258", "H 3.532 1.608 -1.943", "H 3.638 -0.777 -2.036", "H 2.067 0.396 -3.403", "H 2.147 -0.424 0.488", "H 2.872 -0.283 1.879", "H -0.240 -1.806 -2.201", "H -1.321 -0.850 -1.366", "H 0.543 -2.782 -0.062", "H -1.074 -3.273 -0.620", "H -1.160 -2.814 1.746", "H -2.161 -1.624 0.880", "H 0.633 -1.029 1.771", "H -0.748 -0.704 2.665", "H -1.874 1.993 1.472", "H -2.941 3.066 1.823", "H 0.375 -0.666 -1.106", "H -0.506 0.072 1.186", "H -3.344 0.313 -0.716", "H -1.922 0.949 -0.628"], "intermediate 7": ["F 1.899 -0.379 -0.982", "Si 1.536 1.280 -1.042", "F 1.198 2.959 -1.015", "F 3.190 1.633 -1.253", "O -0.098 0.930 -0.514", "Si -1.449 1.848 -0.479", "O 1.940 1.388 0.826", "N -0.199 -1.597 0.510", "C -0.733 -1.648 1.893", "C 0.224 -1.053 2.913", "N 0.446 0.392 2.720", "O -1.752 -2.431 -1.693", "O 1.198 1.154 -2.744", "O -0.820 -0.498 -3.386", "H -2.587 0.942 -0.172", "H -1.719 2.514 -1.779", "H -1.398 2.890 0.581", "H 1.025 2.015 -3.150", "H 2.860 1.180 1.048", "H -0.101 -0.612 0.158", "H -0.831 -2.061 -0.181", "H -1.694 -1.113 1.893", "H -0.924 -2.700 2.146", "H -0.194 -1.265 3.911", "H 1.198 -1.565 2.851", "H 1.311 0.922 1.538", "H 0.971 0.755 3.520", "H -1.422 -1.725 -2.307", "H -2.699 -2.254 -1.593", "H -0.450 0.888 2.735", "H 0.723 -2.040 0.440", "H -0.585 -0.851 -4.257", "H -0.065 0.105 -3.135"], "saddle 8": ["F 1.810 -0.385 -1.296", "Si 1.464 1.249 -1.495", "F 1.222 2.932 -1.406", "F 3.097 1.552 -1.441", "O 0.012 1.011 -0.643", "Si -1.212 2.052 -0.285", "O 2.129 1.399 1.143", "N 0.010 -1.519 0.557", "C -0.790 -1.652 1.801", "C -0.089 -1.053 3.009", "N 0.149 0.389 2.858", "O -1.064 -2.684 -1.761", "O 1.091 1.089 -3.129", "O -1.009 -0.629 -3.581", "H -2.297 1.231 0.307", "H -1.734 2.723 -1.502", "H -0.811 3.079 0.707", "H 0.904 1.922 -3.584", "H 2.910 0.849 1.297", "H 0.090 -0.531 0.231", "H -0.425 -2.034 -0.246", "H -1.757 -1.162 1.618", "H -0.971 -2.722 1.972", "H -0.709 -1.291 3.892", "H 0.883 -1.553 3.152", "H 1.409 0.989 1.701", "H 0.584 0.748 3.711", "H -1.065 -1.938 -2.413", "H -1.987 -2.975 -1.708", "H -0.743 0.883 2.779", "H 0.962 -1.881 0.676", "H -1.805 -0.084 -3.492", "H -0.257 -0.004 -3.429"]}, "notes_on_the_results": {"doubts": ["Another path's highest level is nearly as low, and its barrier differs by over 10 kJ/mol. Which of the two is taken is uncertain."]}, "run_times": ["search by a learned potential (OrbMol-v2) plus a model of solvation (33 atoms): 1,198 s on 32 vCPUs (AMD EPYC).", "convergence of saddles, with the descents to their ends, by B3LYP-D4 in C-PCM water, in PySCF, 16 runs (33 atoms): 539 to 3,006 s each on 16 vCPUs (AMD EPYC, Intel Xeon).", "relaxation of the lowest candidates by B3LYP-D4 in C-PCM water, in PySCF, 9 runs (33 atoms): 310 to 688 s each on 16 vCPUs (AMD EPYC, Intel Xeon).", "vibrations by B3LYP-D4 in C-PCM water, in PySCF, 19 runs (33 atoms): 650 to 1,252 s each on 32 vCPUs (AMD EPYC, Intel Xeon).", "def2-TZVPD single points in PySCF, in four functionals in SMD water, and in ωB97M-V also in C-PCM and a vacuum, 23 runs (33 atoms): 802 to 1,534 s each on 8 vCPUs (AMD EPYC, Intel Xeon).", "search by a learned potential (OrbMol-v2) plus a model of solvation, 4 runs (3 to 9 atoms): 10 to 175 s each on 4 vCPUs (AMD EPYC).", "relaxation of the lowest candidates by B3LYP-D4 in C-PCM water, in PySCF, 4 runs (3 to 9 atoms): 16 to 142 s each on 4 vCPUs (AMD EPYC).", "vibrations by B3LYP-D4 in C-PCM water, in PySCF, 4 runs (3 to 9 atoms): 7 to 130 s each on 4 vCPUs (AMD EPYC).", "search by a learned potential (OrbMol-v2) plus a model of solvation, 2 runs (24 atoms): 615 to 1,442 s each on 16 vCPUs (AMD EPYC).", "relaxation of the lowest candidates by B3LYP-D4 in C-PCM water, in PySCF, 2 runs (24 atoms): 182 to 288 s each on 8 vCPUs (AMD EPYC, Intel Xeon).", "vibrations by B3LYP-D4 in C-PCM water, in PySCF, 2 runs (24 atoms): 362 to 399 s each on 16 vCPUs (AMD EPYC).", "def2-TZVPD single points in PySCF, in four functionals in SMD water, and in ωB97M-V also in C-PCM and a vacuum, 6 runs (3 to 24 atoms): 18 to 461 s each on 4 vCPUs (AMD EPYC, Intel Xeon)."]}